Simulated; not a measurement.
{"formula": "CsHg2MnCl8", "space_group": "P-1", "property": "orbital make-up of the electronic states", "method": {"name": "r²SCAN+U+rVV10 (U = 1.7 eV on Mn), with Löwdin's projections of the states", "program": "our DFT code", "known_error": "In our tests on eleven compounds of Cr to Ni, VASP's U, which acts on other orbitals than our DFT code's, gave the d states 1 to 9 points more of the valence edge, in one made the lowest empty state another band's, and moved the d states' centre up by up to 0.4 eV and the anion's p down by up to 0.6 in the five where those were compared, while another choice of orbitals often changes a share by 10 to 60% of itself."}, "notes": ["Our DFT code projects the states on free atoms' orbitals, made orthogonal by Löwdin's method, and our own script averages over energy, so counts and shares are approximate.", "A shell's centre is the mean energy of the middle 80% of its filled states, over all its element's atoms, and its marks are the means around their 10% and 90% points. Its count includes its share of the bonds, so a formally empty shell has one too.", "Energies are from the valence-band top, and states are counted down to −12 eV, or −17 for Cs 5p, Hg 5d and Cl 3p. A shell may have gaps between its marks, so its centre is a mean and needn't be a level. Weight in a distant band can pull a mark far out, and the centre too.", "The U lowers the filled states of the shell that it acts on and raises the empty ones, so these figures depend on its size.", "The shares of the highest filled and the lowest empty state are means over any states that are degenerate with them. Those within 0.3 eV can differ, since a flatter band nearby can outweigh that state.", "The rest of the states lies in shells that aren't named, such as most elements' outer s, or in no orbital, as between the atoms. Most metals' empty p shells aren't projected on, so their neighbours' counts and shares take in part of that weight.", "The empty d shell of Cs isn't projected on, so the other atoms' shares take in part of that weight.", "These states are calculated without spin–orbit coupling, which would split Cs 5p and Hg 5d.", "The remaining notes are on the crystal's structure and ground state.", "In our tests on five chlorides and bromides, the gap in r²SCAN with a U was up to 1.5 eV too narrow.", "r²SCAN+U+rVV10 can choose the wrong magnetic order, or give one to a crystal that really has none."], "caution": "The crystal's structure or ground state is in some doubt; see the notes after the results.", "structure": {"cell": {"a": 6.566, "b": 6.769, "c": 8.237, "alpha": 108.63, "beta": 94.07, "gamma": 101.31}, "sites": [["Cs", "1a", 0, 0, 0], ["Hg", "2i", 0.4534, 0.2973, 0.7374], ["Mn", "1g", 0, 0.5, 0.5], ["Cl", "2i", 0.0797, 0.5536, 0.245], ["Cl", "2i", 0.2358, 0.8119, 0.6498], ["Cl", "2i", 0.2945, 0.2713, 0.4677], ["Cl", "2i", 0.453, 0.7412, -0.0024]], "relaxed_in": "r²SCAN+U+rVV10 (U = 1.7 eV on Mn)", "starting_structure": "a calculated one from the Alexandria database"}, "values": {"filled_shells": {"Cs 5p": {"electrons_per_atom": 6.0, "centre_eV": -6.18, "lower_mark_eV": -6.3, "upper_mark_eV": -5.8}, "Hg 5d": {"electrons_per_atom": 9.9, "centre_eV": -5.58, "lower_mark_eV": -6.4, "upper_mark_eV": -4.1}, "Mn 3d": {"electrons_per_atom": 5.1, "centre_eV": -3.29, "lower_mark_eV": -4.2, "upper_mark_eV": -1.0}, "Cl 3p": {"electrons_per_atom": 5.5, "centre_eV": -1.67, "lower_mark_eV": -3.9, "upper_mark_eV": -0.4}}, "shares_within_0.3_eV_of_the_valence_band_top_percent": {"Cl 3p": 91, "Mn 3d": 6, "Hg 5d": 2, "the rest": 2}, "shares_within_0.3_eV_of_the_conduction_band_bottom_percent": {"Cl 3p": 59, "Mn 3d": 37, "Hg 5d": 1, "the rest": 3}, "shares_of_the_highest_filled_state_percent": {"Cl 3p": 81, "Mn 3d": 15, "Hg 5d": 2, "the rest": 2}, "shares_of_the_lowest_empty_state_percent": {"Cl 3p": 58, "Mn 3d": 38, "the rest": 4}}, "ground_state": {"method": "r²SCAN+U+rVV10", "program": "our DFT code", "energy_above_hull_meV_per_atom": 53, "magnetic_order": "antiferromagnetic"}, "notes_on_the_results": {"notes": ["The highest energy at which Cs 5p holds most of the states is −6.03 eV, and the next band begins 0.10 eV above that.", "The remaining notes are on the crystal's structure and ground state.", "The electrons with a U may settle in several states, and this is the lowest that a search found in this cell."]}, "run_times": {"this_property": ["Our DFT code, r²SCAN+U+rVV10 single point with density of states (24 atoms, 36 k-points, 294-point k-mesh for the density of states, spin-polarised): 2.4 min on 16 vCPUs (Intel Xeon)."]}}